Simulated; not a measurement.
{"formula": "La2Zn6Ga3", "space_group": "P-62m", "property": "optical response and colour of a metal", "method": {"name": "r²SCAN", "program": "dft", "known_error": "In our tests on 21 metals, its reflectance near 633 nm missed the measured one by 4 percentage points in the median, but by 19 to 28 in copper, TiN and AuAl₂, and in an earlier test by 38 in VN."}, "notes": ["The spectrum is that of independent particles, without local fields or spin–orbit coupling. The free electrons' damping isn't calculated, but taken as 0.1 eV. The transitions between bands are smeared by 0.1 eV, and their lifetimes, which would smooth peaks and dips, are left out.", "A reflectance is a flat surface's at normal incidence, and the colour is that of its mirror reflection in daylight. They and ε are means over polarisations. The film is free-standing and has that mean ε, and the sunlight is AM1.5G. The sphere is far smaller than the wavelength, and a value for a range is a mean over photon energy.", "r²SCAN misplaces the f levels of La, so the transitions from or to them are unreliable.", "The lowest plasmon is taken as the first energy at which ε₁ rises through zero with an ε₂ under 2, or under 5 if that zero is sharp. The strongest peak of energy loss can lie far higher. Over 8 eV ε₁ often grazes zero, so the plasmon can be many eV wide, and another zero could have counted. Its energy hasn't been tested against measurement."], "values": {"unscreened_plasma_energy_of_free_electrons_eV": 3.3, "least_unscreened_plasma_energy_over_polarisations_eV": 2.91, "polarisation_of_plasmon_and_onset": "along c", "lowest_plasmon_eV": 13.15, "interband_onset_eV": null, "reflectance_percent": {"450 nm": 57, "550 nm": 59, "633 nm": 58, "650 nm": 57}, "permittivity_at_633_nm": {"ε1": 0.72, "ε2": 26}, "interband_ε2": {"0.5 eV": 79, "0.75 eV": 42, "1 eV": 30, "1.25 eV": 21, "1.5 eV": 27, "2 eV": 25, "3 eV": 15, "5 eV": 8.0}, "colour_CIELAB": {"L*": 81, "a*": -2, "b*": 1, "C*": 2}, "sunlight_absorbed_by_an_opaque_piece_percent": 41, "daylight_through_a_10_nm_film_percent": 18, "width_of_hyperbolic_range_eV": 0.0, "absorption_of_a_small_sphere_in_water_um2_per_um3": {"400 to 700 nm": 13, "700 to 1350 nm": 5.2}, "mean_interband_ε2_from_800_to_2500_nm": 35}, "structure": {"cell": {"a": 7.689, "c": 4.197}, "sites": [["La", "2c", "1/3", "2/3", 0], ["Zn", "3f", 0.1886, 0, 0], ["Zn", "3g", 0.7066, 0, 0.5], ["Ga", "3g", 0.3687, 0, 0.5]], "relaxed_in": "r²SCAN", "starting_structure": "a calculated one from the Alexandria database"}, "ground_state": {"method": "r²SCAN", "program": "dft", "energy_above_hull_meV_per_atom": 73, "magnetic_order": "none"}, "notes_on_the_results": {"notes": ["The free electrons' plasma energy is 3.30 eV (2.9 across c and 4.0 along c). The plasmon is given for light polarised along c, where the crystal conducts best. That polarisation's ε₁ first rises through zero at 1.11 eV, but with an ε₂ of 17 that is too damped to count as a plasmon. The lowest zero that is sharp, or has little loss, is the plasmon at 13.15 eV.", "Up to 8 eV, the mean ε₂ of the transitions between bands has a local peak of 29 at 1.6 eV. For light polarised along c, the ε₂ of the transitions between bands is already over 1 at 0.3 eV, the lowest energy that is looked at, so no onset is given. A clear window, in which it stays under 1 just above the plasmon, is looked for only where the plasmon lies under 5 eV.", "At 633 nm, by axis, ε is 2.1 + 27i across c and −2.1 + 26i along c.", "The absorption of a small sphere of it in water has no strong, clear peak between 0.5 and 5 eV, but rises to 63 μm² per μm³ by 5 eV. The sphere's plasmon needs ε₁ near −3.5 and a small ε₂.", "From 1.70 eV to 2.21 eV, ε₁ is negative for one polarisation and positive for another, and that is the widest of several such stretches. But to count as hyperbolic it has to be larger in size than ε₂ in both, and no such range is 0.05 eV wide. Within that stretch it comes nearest at 1.96 eV, where ε is 2.1 + 27i across c and −2.1 + 25i along c."]}, "run_times": {"this_property": ["r²SCAN single point with independent-particle optics (11 atoms, 396 k-points, 155 bands, k·p interpolation between the k-points): 1.9 min on 4 vCPUs (Intel Xeon)."]}}